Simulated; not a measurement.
{"formula": "ZrO2", "space_group": "P4_2/nmc", "property": "point defect", "of": {"defect": "F on O's site"}, "method": {"name": "DD-RSH-CAM supercell at one k-point, with the atoms relaxed from where r²SCAN left them after a search in PBEsol, and corrected for its size, with r²SCAN's changes of energy in a larger supercell of 144 atoms", "program": "VASP 6.6.1, with our DFT code for the band gap and the permittivities, and pydefect 0.10.1 for the correction", "known_error": "Seventeen donors' levels were 0.19 eV from measured ones on average, but the six deeper than 0.1 eV were 0.4 off and the worst 1.7; those tests had no larger supercell and no relaxation in the hybrid."}, "notes": ["Charges from +1 to −1 were calculated, in a supercell of 60 atoms whose images lie 9.6 Å apart. There, at one mean-value k-point, away from Γ, VASP relaxed ten defect structures with PBEsol, and then, with r²SCAN, the best at each charge that the defect held. A relaxation stops, often at its first step in the second functional, once it is predicted to gain under 4 meV more in the first or 8 meV in the second, and that gain is counted. One that runs out of steps may have up to 50 meV left. The size correction (after Kumagai and Oba) uses a static permittivity of 18 to 75 by axis.", "Only the nearest neighbours are listed, so longer bonds may be left out.", "The remaining notes are on the crystal's structure and ground state.", "The gap in r²SCAN is typically 20 to 30% too narrow, by our tests."], "values": {"host_band_gap_eV": 6.66, "stable_charges": [1, -1], "further_charges_may_be_stable": true, "transition_levels": [{"charges": "+1/-1", "above_valence_band_eV": 6.2, "below_conduction_band_eV": 0.45}]}, "structure": {"origin_choice": 2, "cell": {"a": 3.601, "c": 5.228}, "sites": [["Zr", "2a", 0.75, 0.25, 0.75], ["O", "4d", 0.25, 0.25, 0.0532]], "relaxed_in": "r²SCAN", "starting_structure": "a calculated one from the Materials Project"}, "ground_state": {"method": "r²SCAN", "program": "our DFT code", "energy_above_hull_meV_per_atom": 27, "magnetic_order": "none"}, "notes_on_the_results": {"notes": ["VASP then relaxed the perfect cell and three of the defect's structures in DD-RSH-CAM, on the same lattice. The perfect cell's atoms moved by up to 0.02 Å, which gained 0.04 eV, and the defect's structures were given the same moves beforehand. The valence-band top is the perfect cell's highest level, moved by r²SCAN's step from its k-point to the true top. The gap of 6.66 eV is DD-RSH-CAM's by our DFT code on r²SCAN's structure, plus the 0.04 eV by which relaxing widened it at the cell's k-point. DD-RSH-CAM's share of exact exchange falls from 100% at short range to 20% at long range, which is the inverse of the crystal's electronic permittivity, and is half way between at 0.3 Å. Where a band edge is made of d levels whose shell isn't full, DD-RSH-CAM's gap can be far too wide: by 1 to 3 eV in the monoxides from MnO to NiO (Liu et al., 2020, J. Phys.: Condens. Matter 32, 015502). In our tests it is 0.7 eV too wide in TiO₂, whose shell is empty, and in LiCoO₂, whose cobalt has no moment, it is 6.5 eV where HSE06 gives 4.2.", "With r²SCAN, VASP also relaxed the states that are stable or nearly so in a larger supercell, of 144 atoms whose images lie 12.7 Å apart, and corrected them likewise. That changed their energies by −0.03 eV at +1, −0.02 eV at 0 and +0.06 eV at −1. DD-RSH-CAM wasn't run in that cell, and its energies at those charges are given the same changes.", "As the Fermi level rises through the gap, the defect's charge goes from +1 to −1. (+1/−1) lies 6.20 eV above the valence-band top and 0.45 eV below the conduction-band bottom. It takes more than one electron at once, but there the charge 0 lies 0.03 eV higher, so near that a negative U isn't shown.", "Counting from the valence-band top, the study from r²SCAN's energies, in HSE06's gap of 5.7 eV, has (+1/0) at 5.38 eV; (0/−1) unsettled at 5.69 eV. That puts (+1/0) 0.32 eV below HSE06's conduction-band bottom. That study's energy at a charge of 0 isn't plain r²SCAN's, whose self-interaction tends to spread a carrier. The trapped electron's energy is taken from its orbital, as calculated in the same structure without that carrier.", "At a charge of +1, it has 4 Zr at 2.17 to 2.58 Å and 5 O at 2.51 to 2.56 Å, where O had 4 Zr at 2.06 to 2.41 Å and 5 O at 2.62 Å. At a charge of −1, it has 3 Zr at 2.16 to 2.39 Å and 4 O at 2.43 to 2.59 Å, where O had 4 Zr at 2.06 to 2.41 Å and 4 O at 2.62 Å, and lies 0.3 Å off the site.", "The defect's own relaxation in DD-RSH-CAM gained 0.01 eV at +1, 0.03 eV at 0 and 0.05 eV at −1. With self-interaction taken out, the study in r²SCAN traps an electron 0.32 eV from the conduction-band bottom, at a charge of 0. Methods can differ by half an eV or more on such a carrier, even on one structure.", "The following capture's numbers are only for information, and aren't settled, since one of its two states isn't counted as stable. At a charge of −1 the defect can capture a hole from the valence-band top, which frees 6.17 eV. The atoms then move, by 7.0 amu^½ Å in mass-weighted distance, and give 1.15 eV to phonons, so the emission peaks at 5.02 eV. Of that relaxation, 0.33 eV is the correction for the cell's size, mostly for the ions' polarisation beyond it. The motion and its forces are only those within the cell. By the forces that set off that motion, the phonons' mean energy is 50 meV, and so the Huang–Rhys factor is 23. That makes the band 0.56 eV wide at half its height in the cold, and 0.65 eV at 300 K. The two states' parabolas cross 5.5 eV up, which is the classical barrier to capture without light. Any error in DD-RSH-CAM's gap passes into these energies. This capture is at the level (0/−1), 6.17 eV above the valence-band top and 0.49 eV below the conduction-band bottom. That isn't among the levels above, since the state at a charge of 0 misses being stable by 0.03 eV where it comes nearest. In that state, with one unpaired electron and 84% of the atoms' spin on one Zr, it has 4 Zr at 2.15 to 2.59 Å and 5 O at 2.50 to 2.60 Å, where O had 4 Zr at 2.06 to 2.41 Å and 5 O at 2.62 Å.", "The remaining notes are on the crystal's structure and ground state.", "The crystal lies 27 meV per atom above another structure of this formula, a measured one (COD 2300296) in space group P2_1/c."]}, "run_times": {"this_property": ["Our DFT code, r²SCAN DFPT permittivity and Born charges with their ground state (6 atoms, 150 k-points, further k-points of its own for the field's response): 7 s on 4 vCPUs (AMD EPYC).", "Our DFT code, RPA@r²SCAN dielectric matrix at one q-point with its ground state (6 atoms, 8 k-points, 609 empty bands, 150 eV screening cutoff): 5 s on 4 vCPUs (AMD EPYC).", "Our DFT code, DD-RSH-CAM single point (6 atoms, 72 k-points): 10 s on 16 vCPUs (AMD EPYC).", "Our DFT code, DD-RSH-CAM's screened stand-in single point with band energies (6 atoms, 72 k-points, bands at 4 k-points): 15 s on 16 vCPUs (AMD EPYC).", "Our DFT code, r²SCAN single point (6 atoms, 150 k-points): 6 s on 4 vCPUs (Intel Xeon).", "Our DFT code, HSE06 single point with band energies (6 atoms, 72 k-points, bands at 4 k-points): 11 s on 16 vCPUs (AMD EPYC).", "Our DFT code, r²SCAN single point with band energies (6 atoms, 256 k-points, bands at 4 k-points): 9 s on 4 vCPUs (Intel Xeon).", "Our DFT code, r²SCAN DFPT Γ-point phonons, permittivity and Born charges with their ground state (6 atoms, 150 k-points, further k-points of its own for the field's response): 19 s on 4 vCPUs (AMD EPYC).", "pydefect, finite-size charge corrections, 21 runs: 2 to 3 s each on 4 vCPUs, summing to 51 s.", "Its runs, timed or not, include those on the perfect crystal, and the semilocal search for the defect's structures."]}}